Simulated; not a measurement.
{"formula": "Cr2(CN2)3", "space_group": "R-3c", "property": "lattice thermal conductivity", "of": {"temperature_K": 600}, "method": {"name": "the phonons' Boltzmann equation with three-phonon, four-phonon and isotope scattering but none by spins, and wave-like tunnelling between branches, on forces from r²SCAN", "program": "The DFT code, and phono3py 4.13, with our own scripts for the force constants, the four-phonon rates and the isotopes' scattering", "known_error": "In our test of r²SCAN near 300 K on 44 crystals that are bonded in three dimensions, it lay typically 13% above single crystals' measured values and 50% above polycrystals', and one in ten was off by a factor of 2. None of those was a metal or a magnet, or held hydrogen. Our first tests had four-phonon rates from the quartic constants alone. With this record's method, on r²SCAN's or r²SCAN+rVV10's forces from the DFT code, 68 crystals' conductivities near 300 K lay a median of 12% above their measured values, and missed them by a factor of 1.3 on average. Most of those have no molecular ion."}, "notes": ["The crystal is taken as perfectly ordered, and any mixing of its elements on one kind of site, as in a solid solution, would usually lower the conductivity, and greatly if their masses differ widely.", "The conductivity is a mean over directions, for the perfect lattice as it is at 0 K, whether or not that survives to this temperature.", "The force constants were fitted to the forces in 64 randomly displaced supercells, with Born charges found by perturbation theory with PBEsol+U, on the crystal as relaxed in that, with a U of 2.8 eV on Cr.", "The forces are those of the ferromagnetic state that was calculated, at 0 K. Heat that the spins carry is left out, and so is their scattering of phonons. That scattering would lower the lattice's part, above all where the spins are disordered. In our test at 300 K, MnF₂, MnO and MnTe, and NiO and Fe₂O₃ with a U, came out at 0.7 to 1.4 times their measured conductivities, but Cr₂O₃ at 3.4 times.", "The strongest bonds set the cubic forces' share, which says little of a loosely held atom.", "The carriers' medians are weighted by the heat that each mode carries, and that of the free path needn't be the product of the other two. These medians follow whichever modes still carry the heat, so more scattering can raise them.", "Branches are counted from the lowest at each wavevector.", "The phonons' mesh has 441 wavevectors, and a listed mode's share of the heat is that of all its equivalent wavevectors together. The modes nearest Γ also stand for the longer waves that the mesh misses, so their shares, and those of the lowest frequencies, depend on the mesh.", "Tunnelling between branches is in the conductivity, and is left out of the shares of the heat and of the medians.", "The grains' walls are taken to scatter every phonon. The values by axis within one grain have the bulk crystal's tunnelling.", "The heat capacity and the diffusivity too are the vibrations' alone.", "Wavevectors q are in the reciprocal axes of the conventional cell.", "The remaining notes are on the crystal's structure and ground state.", "r²SCAN can choose the wrong magnetic order, or give one to a crystal that really has none."], "caution": "The crystal's structure or ground state is in some doubt; see the notes after the results.", "values": {"conductivity_W_per_m_K": 12, "conductivity_by_axis_W_per_m_K": {"a": 11, "b": 11, "c": 13}, "isotopically_pure_conductivity_W_per_m_K": 12, "conductivity_in_100_nm_grains_W_per_m_K": 8.2, "conductivity_by_axis_within_one_100_nm_grain_W_per_m_K": {"a": 8.1, "b": 8.1, "c": 8.5}, "frequency_below_which_heat_is_carried_in_100_nm_grains_cm-1": {"50%": 110, "90%": 239}, "percent_of_heat_by_the_lowest_three_branches_in_100_nm_grains": 53, "lattice_thermal_diffusivity_mm2_per_s": 3.9, "isochoric_heat_capacity_MJ_per_m3_K": 3.02, "heat_carriers": {"median_free_path_nm": 31, "median_speed_km_per_s": 3.6, "median_lifetime_ps": 7.4, "percent_of_heat_capacity_that_carries_half_the_heat": 1.5}, "frequency_below_which_heat_is_carried_cm-1": {"50%": 98, "90%": 214}, "percent_of_heat_by_frequency_cm-1": {"0 to 50": 19, "50 to 100": 33, "100 to 150": 28, "150 to 200": 9, "200 to 250": 5, "250 to 300": 3, "over 300": 4}, "percent_of_heat_by_branch": {"1": 18, "2": 24, "3": 20, "4": 10, "5": 13, "6": 2, "7 to 66": 13}, "modes_that_carry_the_most_heat": [{"branch": 2, "at": "q = (0, 1/7, 1/3)", "equivalent_wavevectors": 6, "frequency_cm-1": 49, "speed_km_per_s": 5.8, "lifetime_ps": 27, "percent_of_heat": 3.5}, {"branch": 3, "at": "q = (1/7, 0, 0)", "equivalent_wavevectors": 6, "frequency_cm-1": 65, "speed_km_per_s": 6.4, "lifetime_ps": 17, "percent_of_heat": 3.0}, {"branch": 2, "at": "q = (1/7, 0, 1/3)", "equivalent_wavevectors": 6, "frequency_cm-1": 49, "speed_km_per_s": 5.7, "lifetime_ps": 24, "percent_of_heat": 3.0}, {"branch": 3, "at": "q = (0, 1/7, 1/3)", "equivalent_wavevectors": 6, "frequency_cm-1": 73, "speed_km_per_s": 7.0, "lifetime_ps": 13, "percent_of_heat": 2.5}, {"branch": 3, "at": "q = (0, 0, 1/3)", "equivalent_wavevectors": 2, "frequency_cm-1": 48, "speed_km_per_s": 12, "lifetime_ps": 35, "percent_of_heat": 2.4}, {"branch": 3, "at": "q = (1/7, 0, 1/3)", "equivalent_wavevectors": 6, "frequency_cm-1": 72, "speed_km_per_s": 6.8, "lifetime_ps": 13, "percent_of_heat": 2.4}, {"branch": 1, "at": "q = (1/7, 0, 0)", "equivalent_wavevectors": 6, "frequency_cm-1": 33, "speed_km_per_s": 3.4, "lifetime_ps": 35, "percent_of_heat": 1.9}, {"branch": 2, "at": "q = (1/7, 1/7, 1/3)", "equivalent_wavevectors": 12, "frequency_cm-1": 69, "speed_km_per_s": 5.2, "lifetime_ps": 13, "percent_of_heat": 1.8}], "heat_capacity_weighted_anharmonic_linewidth_percent_of_frequency": 3.2, "that_linewidth_without_four_phonon_scattering_percent": 0.9, "cubic_forces_at_classical_thermal_displacements_percent_of_harmonic": 21, "four_phonon_percent_of_heat_carrying_phonons_scattering": 11, "tunnelling_percent_of_conductivity": 5}, "structure": {"cell": {"a": 5.497, "c": 27.957}, "sites": [["Cr", "12c", 0, 0, 0.1652], ["C", "18e", 0.3165, 0, 0.25], ["N", "36f", 0.0018, 0.3811, 0.5405]], "relaxed_in": "r²SCAN", "starting_structure": "a calculated one from the Materials Project"}, "ground_state": {"method": "r²SCAN", "program": "dft", "energy_above_hull_meV_per_atom": 51, "magnetic_order": "ferromagnetic"}, "notes_on_the_results": {"notes": ["The isotopes' scattering is by Tamura's formula, with each atom's density of modes from our own sum over 15,151 wavevectors, in place of phono3py's widths.", "The four-phonon rates are our own sum of the golden rule. Beside the quartic constants, their amplitude has the cubic ones in second order, which cancel much of the quartic term where stiff bonds swing. Here four-phonon scattering still gives much of the mean linewidth. Small errors in the fitted constants can spoil that cancellation, so the linewidth may be too high, and the conductivity too low.", "Resonances, which the three-phonon rates already count, are subtracted from the four-phonon ones, and a rate that then falls below zero is set to zero.", "The conductivity along c may not be converged, since the mesh of phonons has no more wavevectors along c than the coarser one that checks it.", "The conductivity would be 13% higher without four-phonon scattering, and unchanged in the relaxation-time approximation.", "Our own correction for the longest sound waves, which phono3py's mesh samples poorly, gives 9% of the conductivity.", "Tunnelling isn't calculated again for the mean values without four-phonon scattering, with one isotope of each element and in grains, but is held at 0.54 W/(m K).", "By the fitted force constants, the lowest optical mode at Γ is 80 cm⁻¹, moving the atoms mostly perpendicular to c, with 56% of its kinetic energy on Cr and 44% on N; and the lowest mode of the waves that double the cell, at q = (0, 0, 3/2), is 55 cm⁻¹, moving the atoms mostly perpendicular to c, with 50% of its kinetic energy on Cr and 40% on N.", "A separate calculation of its harmonic spectrum, by frozen waves, found no imaginary mode at its own wavevectors.", "The remaining notes are on the crystal's structure and ground state.", "Without a U, the gap in r²SCAN of a compound with moments on an open d shell can be several times too narrow."]}, "run_times": {"this_property": ["Drawing of randomly displaced supercells: 2 s on 4 vCPUs (Intel Xeon).", "r²SCAN single point, 68 runs (spin-polarised): from 14 s (66 atoms, 2×2×2 k-mesh) to 92 s (110 atoms, 18 k-points) on 16 vCPUs (AMD EPYC), summing to 37 min.", "PBEsol+U single point, 2 runs (22 atoms, spin-polarised): 11 s (49 k-points) and 19 s (196 k-points) on 4 vCPUs (AMD EPYC).", "PBEsol+U relaxation (22 atoms, 49 k-points, spin-polarised, 6 steps): 8 s on 16 vCPUs (AMD EPYC).", "PBEsol+U single point with band energies, 4 runs (22 atoms, 196 k-points, spin-polarised): from 11 s (bands at 38 k-points) to 14 s (bands at 15 k-points) on 16 vCPUs (AMD EPYC), summing to 50 s.", "PBEsol+U DFPT permittivity and Born charges with their ground state (22 atoms, 64 k-points, 256-point k-mesh for the field's response in a reduced basis, spin-polarised): 3.9 min on 16 vCPUs (AMD EPYC).", "phono3py and our own script, phonon Boltzmann transport with three-phonon scattering and randomly sampled four-phonon processes, after a fit of force constants to given forces (22 atoms, 441 three-phonon q-points): 23 min on 16 vCPUs (AMD EPYC).", "Together these used 17 vCPU-hours."]}}